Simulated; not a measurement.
{"material": "amorphous La₅₈Hf₃₃Al₉ oxide", "family": "amorphous high-κ oxides", "design": {"base": "La", "second": "Al", "second_percent": 9, "third": "Hf", "third_percent": 33, "fourth": null, "fourth_percent": 0, "nitrogen": 0}, "nominal_atomic_percent": {"Al": 3.38, "Hf": 12.38, "La": 21.76, "O": 62.48}, "method": "One cell of this glass, which learned potentials quenched from the melt and DFT then relaxed. One cell's values scatter about the glass's. Springs kept the hot anions from pairing. So fast a quench leaves more disorder than a real glass has, and the composition may really crystallise or unmix. VASP then calculated the cells in r²SCAN+rVV10 at one k-point, without spin. A cell counts as relaxed if no force is over 0.15 eV/Å. A learned potential proposes how the ions follow a strain or a field, and directions in which it slides are pinned. That can leave one cell's modulus a fifth too high. The moduli are Voigt's averages, an upper bound. Neighbours are counted within 1.32 times the cation's usual distance to its three nearest anions, and their means are over the cations. The mean bond length averages each kind of bond's median. The formation energy is from the elements' crystals and molecules, whose runs had their own cutoff and k-meshes, with no correction. The electrons' responses are plain r²SCAN's. The spectrum is of independent electrons on a finer mesh, with the empty bands raised by HSE06's shift. Tauc's line is fitted where α is 30,000 to 200,000 per cm, and no gap is given where it ends well below the cells' lowest transitions. The index is at 633 nm, from ε∞ in a finite field, with that spectrum's dispersion.", "check_against_measurements": {"summary": "Against measurements on dense films and bulk glasses of oxides and oxynitrides, this method's mean error, and its root-mean-square error in a change, were: density 1% low and 5% (45 cases); Young's modulus 18% low and 21% (29 cases); index 1% high and 3% (34 cases); dielectric constant κ 3% low and 37% (76 cases); Tauc gap 13% low and 23% (31 cases, and 1 with no value). Over amorphous materials of all sorts, they were 1% high and 2% for 50 bond lengths, and 1% high and 13% for 53 coordination numbers. No formation energy or thermal conductivity was compared.", "properties": {"density": {"bar": "met", "least_change_taken_as_resolved": "12%"}, "Young's modulus": {"bar": "missed, with an error in a change of 21% (23% among films), against a bar of 11% and 64% for predicting no change", "least_change_taken_as_resolved": "26%"}, "refractive index": {"bar": "missed, with an error in a change of 4.1% among films, against a bar of 3.5% and 19% for predicting no change", "least_change_taken_as_resolved": "7%"}, "dielectric constant κ": {"bar": "missed, with an error in a change of 37% (45% among films), against a bar of 15% and 90% for predicting no change", "least_change_taken_as_resolved": "57%"}, "Tauc gap": {"bar": "missed, with an error in a change of 23%, against a bar of 9% and 39% for predicting no change", "least_change_taken_as_resolved": "26%"}, "mean bond length": {"bar": "missed, with an error in a change of 2.7% among films, against a bar of 2% and 22% for predicting no change", "least_change_taken_as_resolved": "4%"}, "mean coordination number": {"bar": "missed, with an error in a change of 13% (15% among films), against a bar of 10% and 69% for predicting no change", "least_change_taken_as_resolved": "17%"}}}, "known_limit": "In the comparison with measurements, five of nine films with much La or Zr had a calculated κ of 1.6 to 1.8 times the measured one, though two of LaLuO₃ had a third too little. So a rise in κ that comes from adding either may not be real.", "atoms_in_the_cell": {"Al": 3, "Hf": 12, "La": 21, "O": 60}, "density_g_per_cm3": 7.01, "youngs_modulus_gpa": 94.658, "mean_coordination": 6.333, "mean_bond_length_angstrom": 2.328, "formation_energy_ev_per_atom": -3.735, "bulk_modulus_gpa": 100.955, "shear_modulus_gpa": 35.222, "failures": [], "structure_from_the_learned_potential": {"cubic_cell_side_angstrom": 11.346, "positions_angstrom": {"Al": [[5.797, 9.39, 10.002], [9.077, 0.042, 5.43], [2.347, 9.247, 3.697]], "Hf": [[8.733, 2.521, 7.973], [1.304, 11.145, 5.696], [11.164, 2.654, 5.204], [2.029, 6.385, 1.724], [1.874, 6.458, 9.416], [1.952, 2.883, 1.986], [1.382, 6.274, 4.941], [4.611, 6.635, 4.697], [5.229, 6.2, 10.541], [3.782, 3.259, 9.846], [7.699, 6.639, 2.276], [4.517, 11.056, 4.665]], "La": [[7.253, 10.903, 2.117], [3.911, 0.485, 0.656], [7.234, 2.718, 4.266], [5.067, 4.216, 2.043], [0.702, 9.293, 0.221], [7.259, 8.808, 7.057], [5.854, 5.006, 7.435], [5.581, 0.891, 7.73], [1.426, 0.632, 9.332], [3.341, 3.262, 5.575], [4.837, 8.438, 1.577], [10.995, 8.468, 7.594], [10.981, 3.768, 10.044], [9.354, 5.4, 6.167], [8.659, 7.01, 10.082], [10.627, 0.831, 1.761], [7.639, 2.806, 0.04], [10.115, 8.466, 3.795], [3.717, 8.771, 7.155], [9.112, 11.027, 9.834], [10.219, 4.673, 2.439]], "O": [[10.265, 1.7, 9.048], [9.442, 3.497, 4.4], [11.079, 6.901, 5.826], [10.888, 9.911, 2.191], [0.148, 5.818, 8.857], [1.112, 9.044, 4.958], [10.356, 3.35, 6.914], [1.158, 4.603, 1.273], [7.503, 9.11, 9.557], [3.423, 2.957, 3.279], [5.729, 6.759, 3.05], [3.905, 6.125, 0.918], [4.124, 1.298, 9.731], [7.888, 8.656, 2.578], [2.997, 6.448, 6.134], [3.634, 5.423, 9.309], [5.754, 10.267, 0.175], [9.907, 3.095, 0.728], [10.302, 8.774, 9.818], [9.304, 6.38, 1.028], [8.744, 4.09, 9.363], [2.493, 10.508, 10.76], [1.567, 1.787, 5.958], [8.264, 0.893, 6.734], [8.532, 0.576, 0.506], [5.231, 4.698, 5.01], [1.598, 1.147, 1.201], [5.639, 7.24, 6.349], [1.016, 4.378, 5.136], [4.61, 8.123, 10.399], [0.629, 10.643, 7.505], [1.388, 6.997, 11.231], [3.261, 10.932, 6.421], [5.574, 4.143, 10.736], [10.765, 0.591, 5.104], [7.439, 4.509, 2.327], [0.476, 6.664, 3.093], [2.482, 11.0, 3.898], [8.329, 0.598, 3.917], [8.918, 6.364, 3.942], [3.514, 2.972, 0.566], [6.515, 6.445, 9.052], [5.89, 10.248, 5.802], [9.219, 9.66, 5.802], [11.12, 11.294, 10.891], [6.635, 6.878, 0.481], [4.977, 10.644, 2.739], [7.36, 1.56, 9.219], [1.82, 3.031, 9.549], [7.559, 3.706, 6.642], [0.299, 2.616, 3.152], [1.899, 8.12, 8.45], [5.103, 1.546, 5.249], [8.882, 7.2, 7.603], [3.857, 8.658, 4.469], [6.288, 2.027, 1.936], [5.293, 9.99, 8.432], [4.473, 3.149, 7.802], [2.995, 5.929, 3.522], [2.402, 8.498, 2.092]]}}, "structure_relaxed_by_dft": {"cubic_cell_side_angstrom": 11.305, "positions_angstrom": {"Al": [[5.808, 9.442, 9.97], [9.04, 0.007, 5.495], [2.276, 9.214, 3.67]], "Hf": [[8.688, 2.489, 8.003], [1.316, 11.08, 5.747], [11.137, 2.584, 5.196], [2.049, 6.367, 1.665], [1.772, 6.088, 9.284], [1.92, 2.902, 1.958], [1.423, 6.218, 4.876], [4.624, 6.592, 4.653], [5.249, 6.271, 10.47], [3.791, 3.443, 9.805], [7.702, 6.625, 2.23], [4.472, 11.03, 4.669]], "La": [[7.193, 10.896, 2.185], [3.922, 0.569, 0.642], [7.171, 2.785, 4.271], [5.01, 4.263, 2.059], [0.709, 9.149, 0.151], [7.247, 8.808, 7.024], [5.867, 5.032, 7.407], [5.488, 0.933, 7.709], [1.384, 0.67, 9.415], [3.325, 3.331, 5.526], [4.824, 8.439, 1.556], [10.982, 8.378, 7.561], [10.822, 3.825, 10.157], [9.392, 5.337, 6.171], [8.69, 6.94, 9.998], [10.621, 0.765, 1.73], [7.563, 2.77, 0.093], [10.099, 8.421, 3.795], [3.692, 8.671, 7.205], [9.048, 10.956, 9.8], [10.194, 4.644, 2.497]], "O": [[10.243, 1.759, 9.155], [9.414, 3.442, 4.41], [11.101, 6.822, 5.804], [11.006, 9.817, 2.203], [11.135, 5.882, 8.92], [1.089, 9.02, 4.998], [10.31, 3.246, 6.91], [1.094, 4.6, 1.303], [7.489, 9.119, 9.513], [3.404, 2.875, 3.247], [5.746, 6.772, 3.009], [3.938, 6.134, 0.886], [3.828, 1.427, 9.654], [7.926, 8.641, 2.546], [3.073, 6.115, 6.049], [3.815, 5.562, 9.134], [5.751, 10.36, 0.159], [9.812, 3.05, 0.82], [10.25, 8.738, 9.76], [9.313, 6.281, 0.989], [8.649, 4.089, 9.341], [2.478, 10.456, 10.722], [1.597, 1.776, 5.977], [8.317, 0.687, 6.956], [8.503, 0.526, 0.558], [5.319, 4.644, 4.875], [1.527, 1.304, 0.918], [5.599, 7.226, 6.312], [0.953, 4.344, 5.033], [4.638, 8.187, 10.393], [0.729, 10.574, 7.596], [1.5, 6.861, 11.068], [3.282, 10.843, 6.421], [5.56, 4.187, 10.677], [10.728, 0.539, 5.16], [7.394, 4.487, 2.306], [0.52, 6.679, 3.066], [2.438, 10.963, 3.908], [8.242, 0.613, 4.028], [8.91, 6.318, 3.914], [3.479, 3.081, 0.541], [6.544, 6.487, 8.987], [5.887, 10.171, 5.69], [9.21, 9.57, 5.777], [11.062, 11.154, 10.868], [6.676, 6.915, 0.457], [4.885, 10.595, 2.718], [7.246, 1.586, 9.234], [1.832, 3.89, 9.516], [7.519, 3.578, 6.634], [0.32, 2.498, 3.148], [1.878, 7.752, 8.231], [5.072, 1.548, 5.272], [8.826, 7.142, 7.494], [3.743, 8.526, 4.466], [6.181, 1.97, 1.878], [5.268, 9.997, 8.395], [4.454, 3.196, 7.772], [3.036, 5.823, 3.429], [2.407, 8.448, 2.058]]}}, "run_times": ["melt and quench on the learned potential PET-MAD-S 1.6 (with VASP's single points, to correct its pressure), 6 runs (96 to 104 atoms): 8,119 to 9,483 s each on 4 vCPUs (AMD EPYC).", "r²SCAN+rVV10 relaxation in VASP, 6 runs (96 to 104 atoms): 1,183 to 6,062 s each on 16 vCPUs (AMD EPYC, Intel Xeon).", "r²SCAN response to a field in VASP, 4 runs (96 to 101 atoms): 1,207 to 4,452 s each on 16 vCPUs (AMD EPYC, Intel Xeon).", "r²SCAN+rVV10 force constants in VASP, 4 runs (96 to 101 atoms): 1,304 to 3,466 s each on 16 vCPUs (AMD EPYC).", "r²SCAN+rVV10 elastic constants in VASP, 6 runs (96 to 104 atoms): 1,551 to 5,838 s each on 16 vCPUs (AMD EPYC, Intel Xeon).", "HSE06 levels in VASP, 4 runs (96 to 101 atoms): 284 to 907 s each on 16 vCPUs (AMD EPYC, Intel Xeon).", "r²SCAN optical spectrum in VASP, 4 runs (96 to 101 atoms): 1,308 to 2,347 s each on 16 vCPUs (AMD EPYC)."]}